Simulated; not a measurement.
{"formula": "Eu2Hf2O7", "space_group": "Fd-3m", "property": "Mössbauer parameters", "of": {"nucleus": "151Eu"}, "method": {"name": "r²SCAN", "program": "dft", "known_error": "In our tests its isomer shifts missed 26 measured ones by 1.3 mm/s on average, of a range of 14."}, "notes": ["The parameters are for atoms at rest. Velocities are for the γ ray of 21.54 keV. The coupling is eQVzz, for the ground level's tabulated quadrupole moment Q of +903 mb (Stone, IAEA, INDC(NDS)-0833, 2021).", "The isomer shift is against EuF₃, from the density at the nucleus by a straight line that is fitted to the measured shifts of 26 sites. It spreads the shifts of Eu(II) about half as widely again as they are measured. For Eu(III) it has held only in oxides and a fluoride. Beside Cl and Br, r²SCAN left that ion partly divalent, and its shift 4 mm/s too low. We haven't compared this nucleus's calculated couplings with measured ones.", "Spin–orbit coupling is left out, which can move the gradients at and beside Eu and Hf. In our tests it moved some heavy elements' by next to nothing, and Bi's in Bi₂Se₃ by over half.", "The gradients are those of the magnetic state, whose order, uneven filling of the orbitals or slight distortion can give a site a gradient or an asymmetry that the structure's symmetry forbids.", "The remaining notes are on the crystal's structure and ground state.", "r²SCAN puts Eu's filled 4f levels too high, which narrows the gap of a compound of divalent Eu or closes it, and its volume can be 5% too small. It also binds trivalent Eu too weakly, by about 0.6 eV for each Eu atom beyond its usual error, in our test against measurement.", "Beside the open 4f shell of trivalent Ce, Eu or Yb, the gap in r²SCAN usually opens at the 4f levels, and was 4 to 8 times too narrow in our tests on five oxides.", "r²SCAN can choose the wrong magnetic order, or give one to a crystal that really has none."], "caution": "The crystal's structure or ground state is in some doubt; see the notes after the results.", "structure": {"origin_choice": 2, "cell": {"a": 10.567}, "sites": [["Eu", "16c", 0, 0, 0], ["Hf", "16d", 0.5, 0.5, 0.5], ["O", "8a", 0.125, 0.125, 0.125], ["O", "48f", 0.4151, 0.125, 0.125]], "relaxed_in": "r²SCAN", "starting_structure": "a calculated one from the Materials Project"}, "values": {"sites": {"Eu": {"isomer_shift_mm_per_s": 0.0, "quadrupole_coupling_mm_per_s": null}}}, "ground_state": {"method": "r²SCAN", "program": "dft", "energy_above_hull_meV_per_atom": 0, "magnetic_order": "ferromagnetic"}, "notes_on_the_results": {"notes": ["At Eu the calculation gives a quadrupole coupling eQVzz of −20.50 mm/s, from Vzz = −16.3 along ⟨111⟩ (towards a neighbouring O) and η = 0, with Vzz in 10²¹ V/m².", "No quadrupole coupling is given as a value, since the f shell isn't half full, and this calculation can't be relied on for which of its orbitals are filled.", "No hyperfine field is given, since in our tests at Eu and Gd its contact part was 3 to 8 times the whole measured field.", "The remaining notes are on the crystal's structure and ground state.", "Its Eu has a moment of about 6 μB, which marks it as trivalent, or nearly so. The real trivalent ion has no moment in its ground state, since its orbital moment, which is left out here, cancels its spin. r²SCAN also puts its one empty majority-spin 4f level at or just above the Fermi level, which closes any real gap or makes it far too narrow."]}, "run_times": {"this_property": ["r²SCAN single point with electric field gradients (22 atoms, 128 k-points, spin-polarised): 62 s on 4 vCPUs (AMD EPYC)."]}}